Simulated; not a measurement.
{"formula": "La2Au2Ga", "space_group": "P4/mbm", "property": "electric field gradients and quadrupole couplings", "method": {"name": "r²SCAN", "program": "dft", "known_error": "These runs use's own PAW data, which differ from the ground state's."}, "notes": ["The gradients are for atoms at rest. Vzz is the tensor's principal value of largest size. A coupling is the size of eQVzz/h, for the isotope's tabulated quadrupole moment Q (Stone, IAEA, INDC(NDS)-0833, 2021).", "Spin–orbit coupling is left out, which can move the gradients at and beside Au. In our tests it moved some heavy elements' by next to nothing, and Bi's in Bi₂Se₃ by over half."], "caution": "Some of these results are doubtful; see the notes after them.", "values": {"sites": {"La": {"Vzz_1e21_V_per_m2": 2.62, "asymmetry": 0.3, "isotope": "139La", "quadrupole_coupling_size_MHz": 13.1, "highest_NQR_line_MHz": 2.77}, "Au": {"Vzz_1e21_V_per_m2": 25.4, "asymmetry": 0.13, "Vzz_axis": "along c", "isotope": "197Au", "quadrupole_coupling_size_MHz": 337, "highest_NQR_line_MHz": 169}, "Ga": {"Vzz_1e21_V_per_m2": 2.02, "asymmetry": 0.0, "isotope": "69Ga", "quadrupole_coupling_size_MHz": 8.37, "highest_NQR_line_MHz": 4.19}}}, "structure": {"cell": {"a": 8.016, "c": 4.017}, "sites": [["La", "4g", 0.1773, 0.6773, 0], ["Au", "4h", 0.3733, 0.8733, 0.5], ["Ga", "2b", 0, 0, 0.5]], "relaxed_in": "r²SCAN", "starting_structure": "a calculated one from the Alexandria database"}, "ground_state": {"method": "r²SCAN", "program": "dft", "energy_above_hull_meV_per_atom": 104, "magnetic_order": "none"}, "notes_on_the_results": {"notes": ["By Löwdin's projections in the DFT code, Au's d orbitals hold 9.55 electrons, and dxy + dx²−y² − (dxz + dyz)/2 − dz² is +0.01, with z along the axis of Vzz. These counts move charge from anions to cations, so they compare only between sites with like neighbours, and to about 0.03 electron. A positive imbalance makes Vzz more positive, but uneven p orbitals, which aren't counted, often outweigh it.", "The gradient at Au is less sure than the known error says. Those of linear gold(I) were 11 to 38% too small, and those of square-planar gold(III) up to 1.9 mm/s off, most of all where the measured one is near zero.", "At La and Ga, a coarser mesh of k-points may change the gradient by up to a quarter, or by 0.04 × 10²¹ V/m² where it is small."]}, "run_times": {"this_property": ["r²SCAN single point with electric field gradients (10 atoms, 1,536 k-points): 2.5 min on 4 vCPUs (Intel Xeon).", "r²SCAN single point with electric field gradients on a coarser k-mesh as a check (10 atoms, 704 k-points): 34 s on 4 vCPUs (Intel Xeon).", "r²SCAN single point (10 atoms, 350 k-points): 28 s on 4 vCPUs (AMD EPYC).", "Together these used 14 vCPU-minutes."]}}